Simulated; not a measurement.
{"material": "amorphous SiO₂/largely crystalline HfO₂ with an oxide layer of 50% Po and 50% Ta", "family": "dipole layers between amorphous silica and largely crystalline hafnia", "design": {"dopant": "Po", "codopant": "Ta", "share": 50}, "added_cations_1e14_per_cm2": {"Po": 3.63, "Ta": 3.63}, "method": "Learned potentials made this structure. NEP89 quenched the two films, and PET-MAD relaxed them, and then, with every mass set to 25 u, melted the middle of the stack at 5000 K, held it at 3200 K for 4.5 ps, cooled it to 1400 K in 9 ps and then to 100 K, and relaxed it. r²SCAN at 500 eV (PAW, Γ point, dipole correction) then relaxed it for up to 12 steps, towards 0.12 eV/Å. Atoms tagged 0 stayed where the potentials put them, and those tagged 2 moved as one body. The undoped stacks' and crystalline oxides' values were calculated beforehand in the DFT code, with the same PAW files. A threshold shift is the vacuum step of a blank, which is the same stack with a layer of HfO₂, less this stack's.", "check_against_measurements": "This method missed its check: for six elements, differences between mean shifts were 0.32 V off, where 0.25 was allowed and predicting no change gives 0.44. That supports a large change's direction, and not its size. The other quantities are unchecked. No measured shift was compared for Po.", "limits": "There is no silicon channel, gate metal or fixed charge, and the layer was put at the interface by hand. The potentials have no explicit long-range electrostatics. PET-MAD's energies favour large dipoles more than r²SCAN's do, so it probably exaggerates differences between layers. The slab's free faces can set its gap. The melt's height is fixed by an assumed volume for each oxide, which the added thickness mostly repeats.", "note": "This is one small glass. Its step scatters from glass to glass by 0.6 to 1.2 V, depending on the layer, so only the mean of many is a prediction. A state's shares are as the DFT code divides it among the atoms, and another division would give other shares.", "zero_of_the_shifts": "The blank only adds HfO₂ to HfO₂, which should shift nothing, yet its vacuum step lies 0.26 ± 0.05 V from that of the stack with no layer, for an unknown cause. So the zero of these shifts is unsure by about that much, and those from the blank were mostly more negative than the measured ones.", "threshold_shift_of_all_cells_V": {"mean": -0.796, "standard_error": 0.076, "cells": 125, "mean_from_the_stack_with_no_layer": -0.512}, "r2SCAN": {"vacuum_step_hafnia_less_silica_eV": -0.105, "slab_gap_eV": 2.497, "highest_filled_state_shares": {"O": 0.95, "Si": 0.0, "Hf": 0.05, "Po": 0.0, "Ta": 0.0}, "lowest_empty_state_shares": {"O": 0.47, "Si": 0.04, "Hf": 0.0, "Po": 0.49, "Ta": 0.0}, "threshold_shift_V": -1.357, "largest_force_left_eV_per_angstrom": 0.124, "dopants": {"Po": {"effective_coordination_number": 3.6, "oxygen_bond_angstrom": 2.058, "share_of_its_oxygens_on_Si": 0.57, "share_of_its_oxygens_on_Hf": 0.21}, "Ta": {"effective_coordination_number": 5.23, "oxygen_bond_angstrom": 1.952, "share_of_its_oxygens_on_Si": 0.26, "share_of_its_oxygens_on_Hf": 0.53}}, "Si_O_Si_bridges": 39, "oxygens_on_one_Si": 18, "O_O_bonds": 0}, "structure_from_the_learned_potentials": {"cell_angstrom": [10.5, 10.5, 30.0], "elements": "O Si O O O O O O O O O O O Si Si Si O O Si Si O O O O Si Si O Si Si O Si O Si O O O O Si O Si Si O O O Si O O O O O Si O O O O O O O Si O Si O Si O O Si Si Si Si O O O Hf O O Hf Hf O O O O O O O O O O O O Hf O O O Hf O Hf O O O O O O Hf O Hf O O Hf Hf Hf O O Hf O O O Hf Hf O O O O Hf O Hf Hf O Hf O Hf O Hf O O Hf Hf O O O Hf O O O Hf O Po Ta O O O O Po O O O O O O O Ta Ta O O O Po O O Po O Ta", "tags": "01100111000100001100110111110001100100111000001010010110000111100011001111121122222111212221111211212221112211212222112211212122112221122211121211111111111111111111111111", "positions_angstrom": [[9.02, 7.674, 6.248], [10.015, 8.262, 11.509], [3.535, 7.832, 10.671], [6.569, 7.898, 8.858], [5.704, 0.952, 7.9], [1.786, 7.255, 16.285], [9.083, 4.543, 12.788], [1.979, 1.425, 10.311], [7.184, 9.766, 6.31], [5.627, 4.313, 5.682], [6.888, 3.154, 7.567], [8.213, 1.432, 11.449], [9.786, 10.264, 6.208], [10.114, 6.482, 6.586], [3.222, 9.884, 6.528], [6.782, 3.162, 5.938], [9.533, 7.88, 13.014], [1.441, 4.674, 16.284], [4.653, 4.762, 6.948], [9.652, 3.538, 6.223], [5.651, 6.233, 10.575], [0.81, 7.451, 10.92], [3.261, 10.345, 8.08], [5.657, 2.885, 9.919], [4.562, 6.941, 11.566], [2.093, 7.873, 9.946], [1.753, 9.431, 9.778], [9.352, 10.036, 17.575], [9.175, 4.836, 8.845], [6.327, 1.685, 5.448], [5.993, 0.391, 6.376], [6.974, 9.987, 10.296], [4.592, 4.672, 15.222], [0.166, 2.249, 6.081], [3.303, 5.57, 6.523], [8.655, 0.172, 16.261], [5.41, 5.811, 7.914], [2.508, 6.942, 6.94], [7.133, 8.461, 14.949], [5.31, 2.827, 11.518], [7.733, 8.786, 9.541], [2.224, 7.022, 8.533], [3.272, 8.268, 6.448], [9.987, 6.098, 8.178], [8.67, 9.215, 6.739], [1.891, 0.118, 5.907], [8.719, 8.005, 10.558], [4.352, 3.371, 7.784], [5.562, 1.236, 11.788], [10.084, 5.055, 5.776], [0.534, 0.724, 6.61], [9.902, 4.371, 10.266], [1.067, 7.062, 6.229], [3.745, 3.196, 11.868], [6.328, 3.718, 12.358], [8.748, 9.251, 8.36], [8.274, 3.358, 5.367], [9.363, 3.619, 7.806], [5.638, 2.512, 8.373], [3.602, 5.8, 12.139], [6.953, 0.447, 11.609], [3.298, 4.343, 14.215], [10.328, 4.068, 11.859], [4.597, 10.316, 5.808], [0.81, 0.624, 8.24], [6.348, 6.304, 9.114], [2.953, 4.432, 12.62], [2.324, 5.837, 16.93], [2.168, 0.381, 9.13], [7.698, 5.417, 9.109], [8.48, 4.296, 15.548], [1.343, 4.541, 12.299], [0.32, 7.425, 19.186], [5.243, 7.77, 12.775], [7.241, 0.813, 20.432], [1.988, 0.747, 24.201], [2.053, 10.041, 20.476], [0.208, 3.602, 20.967], [3.737, 7.146, 24.632], [3.737, 9.952, 24.573], [7.236, 9.954, 24.581], [7.239, 1.896, 24.631], [3.738, 4.703, 24.578], [7.319, 8.82, 20.982], [0.181, 0.802, 20.825], [3.76, 6.024, 20.609], [8.978, 4.75, 22.625], [0.389, 6.106, 20.664], [8.986, 7.471, 22.817], [8.987, 0.749, 24.203], [5.486, 9.998, 22.619], [1.895, 8.768, 18.878], [8.779, 8.92, 18.682], [5.446, 9.991, 20.389], [5.958, 5.226, 14.538], [1.988, 5.997, 24.205], [1.992, 1.004, 19.049], [7.203, 3.625, 20.938], [8.977, 9.998, 22.619], [0.136, 9.197, 17.052], [7.236, 4.705, 24.586], [5.487, 4.749, 22.624], [5.489, 0.748, 24.204], [0.15, 2.303, 14.816], [5.489, 5.068, 20.43], [1.384, 9.547, 14.63], [3.737, 1.894, 24.631], [0.238, 3.334, 23.105], [0.285, 2.26, 19.379], [2.13, 4.989, 20.485], [1.985, 4.745, 22.622], [9.046, 6.386, 18.959], [3.74, 8.583, 23.102], [1.988, 2.219, 22.813], [5.488, 7.47, 22.819], [1.985, 9.994, 22.618], [1.638, 2.754, 16.06], [8.99, 4.953, 20.499], [0.235, 9.953, 24.57], [0.238, 7.146, 24.631], [5.786, 8.802, 18.922], [0.149, 8.751, 20.811], [0.238, 8.582, 23.101], [5.236, 0.991, 18.6], [7.238, 3.339, 23.108], [8.98, 10.159, 20.53], [7.239, 7.147, 24.633], [3.738, 3.334, 23.105], [3.656, 3.476, 20.966], [7.118, 2.414, 19.258], [0.239, 1.894, 24.63], [8.986, 6.0, 24.208], [5.49, 2.221, 22.819], [7.296, 6.146, 20.905], [7.203, 7.431, 19.307], [5.489, 5.998, 24.209], [8.988, 2.222, 22.817], [0.236, 4.704, 24.576], [5.31, 3.398, 19.12], [8.976, 2.415, 15.94], [3.74, 8.93, 21.007], [1.988, 7.468, 22.815], [3.466, 2.186, 17.283], [7.237, 8.588, 23.105], [0.15, 2.338, 17.297], [10.095, 1.168, 10.53], [7.527, 4.101, 13.904], [5.452, 0.207, 15.54], [7.112, 2.181, 17.179], [10.264, 9.93, 11.683], [7.043, 10.003, 12.958], [8.681, 9.464, 14.184], [3.988, 10.048, 13.257], [5.998, 6.01, 18.771], [1.852, 6.051, 18.509], [8.929, 3.382, 19.122], [2.04, 3.461, 19.089], [4.132, 8.339, 15.461], [2.83, 1.488, 14.928], [5.302, 1.636, 16.676], [5.279, 9.035, 14.275], [9.354, 0.737, 18.703], [0.065, 2.434, 11.992], [3.81, 0.873, 20.664], [2.237, 9.173, 16.59], [7.727, 2.288, 14.27], [5.128, 3.184, 15.633], [2.189, 0.446, 13.382], [3.88, 5.483, 16.474], [3.622, 2.247, 19.347]]}, "structure_after_r2SCAN": {"cell_angstrom": [10.5, 10.5, 30.0], "elements": "O Si O O O O O O O O O O O Si Si Si O O Si Si O O O O Si Si O Si Si O Si O Si O O O O Si O Si Si O O O Si O O O O O Si O O O O O O O Si O Si O Si O O Si Si Si Si O O O Hf O O Hf Hf O O O O O O O O O O O O Hf O O O Hf O Hf O O O O O O Hf O Hf O O Hf Hf Hf O O Hf O O O Hf Hf O O O O Hf O Hf Hf O Hf O Hf O Hf O O Hf Hf O O O Hf O O O Hf O Po Ta O O O O Po O O O O O O O Ta Ta O O O Po O O Po O Ta", "tags": "01100111000100001100110111110001100100111000001010010110000111100011001111121122222111212221111211212221112211212222112211212122112221122211121211111111111111111111111111", "positions_angstrom": [[9.02, 7.674, 6.248], [10.029, 8.173, 11.48], [3.578, 7.903, 10.634], [6.569, 7.898, 8.858], [5.704, 0.952, 7.9], [1.716, 6.744, 16.089], [9.11, 4.422, 12.782], [2.011, 1.399, 10.32], [7.184, 9.766, 6.31], [5.627, 4.313, 5.682], [6.888, 3.154, 7.567], [8.182, 1.373, 11.399], [9.786, 10.264, 6.208], [10.114, 6.482, 6.586], [3.222, 9.884, 6.528], [6.782, 3.162, 5.938], [9.618, 7.728, 12.972], [1.542, 4.1, 15.991], [4.653, 4.762, 6.948], [9.652, 3.538, 6.223], [5.624, 6.145, 10.525], [0.84, 7.412, 10.878], [3.261, 10.345, 8.08], [5.721, 2.85, 9.915], [4.487, 6.822, 11.458], [2.116, 7.877, 9.931], [1.732, 9.425, 9.764], [9.297, 9.486, 17.366], [9.175, 4.836, 8.845], [6.327, 1.685, 5.448], [5.993, 0.391, 6.376], [6.968, 9.972, 10.248], [4.658, 4.429, 15.173], [0.166, 2.249, 6.081], [3.303, 5.57, 6.523], [8.485, -0.347, 16.124], [5.41, 5.811, 7.914], [2.508, 6.942, 6.94], [7.189, 8.125, 14.73], [5.328, 2.77, 11.505], [7.739, 8.767, 9.536], [2.224, 7.022, 8.533], [3.272, 8.268, 6.448], [9.987, 6.098, 8.178], [8.67, 9.215, 6.739], [1.891, 0.118, 5.907], [8.716, 7.955, 10.536], [4.352, 3.371, 7.784], [5.544, 1.176, 11.775], [10.084, 5.055, 5.776], [0.534, 0.724, 6.61], [9.898, 4.335, 10.254], [1.067, 7.062, 6.229], [3.761, 3.138, 11.749], [6.335, 3.641, 12.38], [8.748, 9.251, 8.36], [8.274, 3.358, 5.367], [9.363, 3.619, 7.806], [5.638, 2.512, 8.373], [3.382, 5.711, 11.744], [6.922, 0.375, 11.599], [3.52, 4.454, 13.994], [10.337, 3.968, 11.834], [4.597, 10.316, 5.808], [0.81, 0.624, 8.24], [6.348, 6.304, 9.114], [2.964, 4.363, 12.487], [2.282, 5.328, 16.727], [2.168, 0.381, 9.13], [7.698, 5.417, 9.109], [8.635, 3.961, 15.538], [1.335, 4.394, 12.315], [0.25, 6.685, 19.018], [5.225, 7.405, 12.747], [7.186, 0.046, 20.236], [1.962, -0.053, 23.954], [2.03, 9.307, 20.257], [0.194, 2.844, 20.731], [3.711, 6.346, 24.386], [3.71, 9.153, 24.327], [7.209, 9.155, 24.334], [7.212, 1.096, 24.385], [3.711, 3.903, 24.332], [7.302, 8.035, 20.713], [0.153, 0.029, 20.56], [3.728, 5.249, 20.37], [8.951, 3.95, 22.378], [0.335, 5.343, 20.46], [8.96, 6.671, 22.57], [8.96, -0.051, 23.957], [5.46, 9.198, 22.373], [1.751, 8.098, 18.622], [8.874, 8.241, 18.398], [5.434, 9.216, 20.156], [6.122, 4.968, 14.711], [1.961, 5.198, 23.959], [1.972, 0.279, 18.816], [7.161, 2.854, 20.69], [8.95, 9.199, 22.372], [0.142, 8.955, 16.668], [7.209, 3.906, 24.34], [5.46, 3.95, 22.377], [5.462, -0.052, 23.958], [0.036, 1.727, 14.689], [5.462, 4.317, 20.18], [1.594, 9.361, 14.527], [3.711, 1.094, 24.384], [0.212, 2.534, 22.858], [0.272, 1.546, 19.171], [2.093, 4.237, 20.262], [1.959, 3.945, 22.376], [9.015, 5.673, 18.718], [3.713, 7.784, 22.856], [1.962, 1.419, 22.567], [5.461, 6.671, 22.573], [1.958, 9.194, 22.371], [1.626, 2.177, 15.836], [8.957, 4.226, 20.278], [0.209, 9.153, 24.324], [0.212, 6.346, 24.384], [5.819, 8.123, 18.625], [0.107, 7.984, 20.618], [0.212, 7.783, 22.854], [5.251, 0.358, 18.304], [7.211, 2.539, 22.861], [8.937, 9.409, 20.318], [7.212, 6.347, 24.387], [3.712, 2.535, 22.858], [3.63, 2.69, 20.71], [7.119, 1.658, 19.06], [0.213, 1.094, 24.383], [8.96, 5.2, 23.962], [5.463, 1.421, 22.572], [7.257, 5.387, 20.638], [7.173, 6.682, 19.025], [5.462, 5.199, 23.962], [8.961, 1.423, 22.57], [0.21, 3.904, 24.33], [5.279, 2.69, 18.823], [8.968, 2.057, 15.899], [3.705, 8.165, 20.727], [1.961, 6.668, 22.569], [3.37, 1.457, 16.999], [7.211, 7.788, 22.858], [0.147, 1.744, 17.13], [10.025, 1.076, 10.534], [7.604, 3.889, 13.918], [5.495, -0.096, 15.297], [7.107, 1.748, 16.977], [10.226, 9.848, 11.656], [7.058, 9.854, 12.861], [8.669, 9.278, 14.087], [4.131, 9.738, 13.082], [5.945, 5.289, 18.519], [1.763, 5.39, 18.288], [8.907, 2.714, 18.878], [2.03, 2.752, 18.831], [4.169, 7.995, 15.375], [2.81, 1.524, 14.3], [5.29, 1.271, 16.479], [5.319, 8.693, 14.2], [9.183, 0.144, 18.527], [0.04, 2.332, 11.936], [3.816, 0.104, 20.388], [2.199, 8.648, 16.489], [7.708, 2.064, 14.195], [4.991, 2.864, 15.503], [2.331, 0.058, 13.099], [3.883, 5.139, 16.436], [3.606, 1.506, 19.109]]}, "run_times": ["melt and quench of 2 cells with the learned potential PET-MAD, 64 runs (170 atoms): 2,126 to 9,686 s each on 4 vCPUs (AMD EPYC, Intel Xeon).", "r²SCAN relaxation, 126 runs (170 atoms): 477 to 2,727 s each on 16 vCPUs (AMD EPYC, Intel Xeon).", "HSE06 single point, 4 runs (170 atoms): 732 to 1,342 s each on 16 vCPUs (AMD EPYC, Intel Xeon)."]}